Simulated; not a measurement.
{"formula": "Pa2NiC2", "space_group": "I4/mmm", "property": "relaxed structure and formation energy", "method": {"name": "r²SCAN", "program": "dft", "known_error": "On compounds of Pa to Cm in our tests, with or without rVV10, it missed over 50 measured formation enthalpies by 0.07 to 0.08 eV per atom and 147 volumes by 2.2% on average. Its competing phases and elements may have used any of our builds. Put on one zero, their energies agreed within 0.13 meV per atom in nine of ten, but about one magnetic run in fifty ended in another state."}, "notes": ["A learned potential took the relaxation's first steps, and DFT finished it. No distortion of lower symmetry was looked for, except any that an order of spins or orbitals brings, so the crystal may be unstable against one.", "The values with spin–orbit coupling rest on a further run, with no atom moved. All the others leave it out. With Pa to Cm we haven't tested the coupling's effect on the formation energy against measurement, and it can differ much between functionals and between programs.", "The hull is built from a list of measured and predicted phases of these elements, in the same method. Most of those were relaxed by a learned potential and then loosely by DFT, which in a few left the potential's cell as it was.", "In our tests the cohesive energies of 22 transition metals missed by 0.4 eV per atom on average, and a compound carries its elements' errors in proportion.", "In our tests the cohesive energies of Th to Cm missed by up to 1 eV per atom.", "The states at the Fermi level are averaged over about 0.1 eV.", "Our list of phases has no other structure of this formula, so none was compared.", "Few compounds of Pa have been made, so a missing competing phase is likelier than usual.", "Protactinium has no stable isotope, so this crystal is radioactive.", "DFT can miss strong correlation in the 5f bands of protactinium, so the real states at the Fermi level may be quite different."], "structure": {"cell": {"a": 3.588, "c": 11.923}, "sites": [["Pa", "4e", 0, 0, 0.3554], ["Ni", "2a", 0, 0, 0], ["C", "4e", 0, 0, 0.1621]], "relaxed_in": "r²SCAN", "before_relaxation": {"source": "a guess, made by putting other elements into another crystal's structure, and relaxing or resizing it with learned potentials", "space_group": "I4/mmm", "cell": {"a": 3.573, "c": 12.023}, "sites": [["Pa", "4e", 0, 0, 0.356], ["Ni", "2a", 0, 0, 0], ["C", "4e", 0, 0, 0.1621]]}}, "values": {"formation_energy_eV_per_atom": -0.55, "energy_above_hull_meV_per_atom": 0, "cohesive_energy_eV_per_atom": 7.08, "band_gap_eV": 0.0, "states_at_fermi_level_per_eV_per_atom": 0.46, "unenhanced_sommerfeld_coefficient_mJ_per_K2_per_mol_of_atoms": 1.08, "density_g_per_cm3": 11.79, "volume_Å3_per_atom": 15.35, "magnetic_order": "none", "formation_energy_with_spin_orbit_eV_per_atom": -0.583, "band_gap_with_spin_orbit_eV": 0.0, "states_at_fermi_level_with_spin_orbit_per_eV_per_atom": 0.5, "dimensions_of_bonding": 3, "is_polar": false, "nearest_neighbours_Å": {"Ni–C": 1.93, "Pa–C": 2.3}, "neighbours": {"Pa": "5 C (1 at 2.30 and 4 at 2.55 Å), 4 Ni at 3.07 Å and 9 Pa (1 at 3.45, 4 at 3.57 and 4 at 3.59 Å)", "Ni": "2 C at 1.93 Å (180° apart) and 8 Pa at 3.07 Å", "C": "1 Ni at 1.93 Å and 5 Pa (1 at 2.30 and 4 at 2.55 Å)"}, "shortest_distances_of_other_pairs_Å": {"Ni–Ni": 3.59}, "lowest_mixture_of_other_formulas": [{"formula": "PaC", "space_group": "Fm-3m", "share_of_atoms": 0.6, "formation_energy_eV_per_atom": -0.572, "structure_is_from": "the Materials Project"}, {"formula": "PaNi4", "space_group": "C2/m", "share_of_atoms": 0.25, "formation_energy_eV_per_atom": -0.403, "structure_is_by_analogy": true}, {"formula": "PaC2", "space_group": "C2/c", "share_of_atoms": 0.15, "formation_energy_eV_per_atom": -0.394, "structure_is_by_analogy": true}], "energy_above_that_mixture_meV_per_atom": -47}, "notes_on_the_results": {"notes": ["Through its 5 C, Pa shares edges with 8 Pa, and corners with 4 Pa (Pa–C–Pa 171°). That count leaves out Ni.", "The formation energy is relative to tetragonal Pa, ferromagnetic fcc Ni and graphite.", "The relaxed crystal is itself among the listed phases, one built by analogy with a form of Th₂NiC₂.", "No lower state came from starting with parallel spins."]}, "run_times": {"relaxation_and_ground_state": ["The learned potential PET-OMat, first guess at the structure, which DFT may not use (5 atoms): 13 s on 4 vCPUs (AMD EPYC).", "r²SCAN single point, 5 runs (5 atoms): from 7 s (400 k-points, light settings) to 12 s (400 k-points, spin-polarised, light settings) on 4 vCPUs (Intel Xeon), summing to 49 s.", "r²SCAN relaxation (5 atoms, 512 k-points, 6 steps): 16 s on 4 vCPUs (Intel Xeon).", "r²SCAN single point with band energies (5 atoms, 576 k-points, bands at 256 k-points): 18 s on 4 vCPUs (Intel Xeon).", "r²SCAN single point with density of states (5 atoms, 243 k-points, 1,944-point k-mesh for the density of states): 13 s on 4 vCPUs (Intel Xeon).", "r²SCAN+SOC single point with density of states (5 atoms, 243 k-points, 1,944-point k-mesh for the density of states): 6 s on 16 vCPUs (AMD EPYC).", "Together these used 8.9 vCPU-minutes."]}}